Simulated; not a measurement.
{"formula": "Ba3FeUS6", "space_group": "R-3c", "property": "a calculation that gave no result", "of": {"calculation": "the electrons' response", "settings": {"functional": "hse06"}}, "method": {"name": "the electrons' response in HSE06, for the crystal as relaxed in r²SCAN+rVV10", "program": "dft"}, "notes": ["The remaining notes are on the crystal's structure and ground state.", "A partly filled 5f shell has several states in r²SCAN, and a calculation can end in one that is up to 0.1 eV per atom above the lowest, with another gap and another ranking of the magnetic orders.", "The ground state's moments on uranium are the spins alone, without the orbital moments that spin–orbit coupling brings. The real moments on uranium, and their order, may be quite different, or they may vanish.", "r²SCAN puts the filled 5f levels of uranium too high and the empty ones too low, so the real gap may be much wider than r²SCAN's.", "r²SCAN+rVV10 can choose the wrong magnetic order, or give one to a crystal that really has none."], "caution": "The crystal's structure or ground state is in some doubt; see the notes after the results.", "structure": {"cell": {"a": 12.07, "c": 13.343}, "sites": [["Ba", "18e", 0.3788, 0, 0.25], ["Fe", "6b", 0, 0, 0], ["U", "6a", 0, 0, 0.25], ["S", "36f", 0.026, 0.1794, 0.3852]], "relaxed_in": "r²SCAN+rVV10", "starting_structure": "a calculated one from the Materials Project"}, "ground_state": {"method": "r²SCAN+rVV10", "program": "dft", "energy_above_hull_meV_per_atom": 0, "magnetic_order": "antiferromagnetic", "kind_of_order_is_decided_in_this_method": false}, "notes_on_the_results": {"notes": ["It was stopped before it finished.", "The remaining notes are on the crystal's structure and ground state.", "The magnetic order is undecided, since the lowest states are too close to rank with confidence.", "The gap depends on the order: in r²SCAN+rVV10 and on the same k-points, another state, with a net moment of 2.0 μB per formula unit, has a gap that is 0.09 eV narrower.", "In its magnetic order, a distortion shifts atoms by up to 0.03 Å, which is averaged out in the structure that is given.", "The ground state's band edges weren't searched for again with spin–orbit coupling, so its gap with that may be too wide."]}, "run_times": {"this_calculation": ["HSE06 single point (44 atoms, 12 k-points, spin-polarised): 3.2 h on 16 vCPUs (AMD EPYC).", "HSE06 DFPT permittivity and Born charges with their ground state, with its SCF unconverged (44 atoms, 12 k-points, spin-polarised): 5.0 min on 32 vCPUs (AMD EPYC).", "HSE06 DFPT permittivity and Born charges with their ground state, unfinished (44 atoms, 12 k-points, spin-polarised): 12 h on 32 vCPUs (AMD EPYC).", "Together these used 430 vCPU-hours."]}}